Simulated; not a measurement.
{"formula": "Sr2InGa", "space_group": "P4/mmm", "property": "magnetic ground state among collinear orders", "method": {"name": "r²SCAN", "program": "dft", "known_error": "On metals with no moment on V to Ni or in an f shell in our tests, it told rightly whether a magnet has a net moment or is an antiferromagnet in 4 of 7, gave moments to 7 of 18 that have no magnetic order, and made weak magnets' moments several times too large. Its competing phases and elements may have used any of our builds. Put on one zero, their energies agreed within 0.13 meV per atom in nine of ten, but about one magnetic run in fifty ended in another state."}, "notes": ["The moments are spins alone, and a site's is that within a sphere whose radius is about 0.4 of its atom's shortest bond."], "caution": "Some of these results are doubtful; see the notes after them.", "values": {"magnetic_order": "antiferromagnetic", "kind_of_order_is_decided_in_this_method": true, "net_moment_μB_per_formula_unit": 0.0, "site_moments_μB": {"In": [0.23, -0.23], "Ga": [0.29, -0.29]}, "list_of_orders": [{"order": "the ground state's order (spins opposed in all of the In–In pairs at 3.96 Å)", "energy_meV_per_magnetic_atom": -0.8}, {"order": "no moments", "energy_meV_per_magnetic_atom": 0}]}, "structure": {"cell": {"a": 3.971, "c": 7.992}, "sites": [["Sr", "2g", 0, 0, 0.2623], ["In", "1c", 0.5, 0.5, 0], ["Ga", "1d", 0.5, 0.5, 0.5]], "relaxed_in": "r²SCAN", "starting_structure": "a calculated one from the Alexandria database"}, "ground_state": {"method": "r²SCAN", "program": "dft", "energy_above_hull_meV_per_atom": 68}, "notes_on_the_results": {"notes": ["By their coarse meshes of k-points, the list's energies can be several meV off.", "Spins are opposed in all of the Ga–Ga pairs at 3.97 Å and in all of the In–In pairs at 3.97 Å. The spins form alternating (112) layers, 2.3 Å apart. Only some starts reach its moments, and DFT often gives such a metal moments that the real one lacks, so this one's may not be real.", "This is the lowest state found from seven collinear starts. The list's distances and energies, per In or Ga atom, are from rougher runs with fewer k-points, on the structure relaxed from parallel spins. With the two compared states relaxed and with the full k-points, this state lies 4.6 meV per In or Ga atom below the state without moments."]}}